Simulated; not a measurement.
{"formula": "RhPd5Au6", "space_group": "Immm", "property": "magnetic ground state among collinear orders", "method": {"name": "r²SCAN", "program": "dft", "known_error": "On metals with no moment on V to Ni or in an f shell in our tests, it told rightly whether a magnet has a net moment or is an antiferromagnet in 4 of 7, gave moments to 7 of 18 that have no magnetic order, and made weak magnets' moments several times too large. Its competing phases and elements may have used any of our builds. Put on one zero, their energies agreed within 0.13 meV per atom in nine of ten, but about one magnetic run in fifty ended in another state."}, "notes": ["The moments are spins alone, and a site's is that within a sphere whose radius is about 0.4 of its atom's shortest bond.", "A label such as Pd2 counts that element's sites, in the structure's order.", "The values with spin–orbit coupling rest on a further run, with no atom moved and the spins started along c. All the others leave it out.", "The magnetic orders were compared without spin–orbit coupling, which is strong on Rh, and can change which is lowest.", "r²SCAN can give a metal moments that are too large, or that the real one lacks, and can choose the wrong order."], "caution": "Some of these results are doubtful; see the notes after them.", "structure": {"cell": {"a": 4.023, "b": 7.936, "c": 12.092}, "sites": [["Rh", "2a", 0, 0, 0], ["Pd", "2d", 0.5, 0, 0.5], ["Pd", "4i", 0, 0, 0.333], ["Pd", "4j", 0.5, 0, 0.1645], ["Au", "4h", 0, 0.2497, 0.5], ["Au", "8l", 0, 0.2496, 0.1664]], "relaxed_in": "r²SCAN", "starting_structure": "a calculated one from the Alexandria database"}, "values": {"magnetic_order": "ferromagnetic", "kind_of_order_is_decided_in_this_method": true, "net_moment_μB_per_formula_unit": 1.56, "magnetisation_T": 0.094, "site_moments_μB": {"Rh": 1.02, "Pd2": 0.03, "Pd3": 0.15, "Au1": 0.04}, "spin_polarisation_at_fermi_level_percent": -44, "with_spin_orbit": {"sizes_of_spin_moments_μB": {"Rh": 1.03, "Pd": {"from": 0.05, "to": 0.16}}, "net_spin_moment_μB_per_formula_unit": 1.68}, "without_it_on_the_same_k_points": {"sizes_of_spin_moments_μB": {"Rh": 1.08, "Pd": {"from": 0.05, "to": 0.17}}, "net_spin_moment_μB_per_formula_unit": 1.76}, "list_of_orders": [{"order": "parallel spins", "energy_meV_per_magnetic_atom": 0}, {"order": "spins opposed in none of the Rh–Rh pairs at 4.02 Å and half at 7.51 Å", "energy_meV_per_magnetic_atom": 13.1}, {"order": "spins opposed in none of the Rh–Rh pairs at 4.02 Å and all at 7.51 Å", "energy_meV_per_magnetic_atom": 15.8}, {"order": "spins opposed in half of the Rh–Rh pairs at 4.02 Å and 1/4 at 7.51 Å", "energy_meV_per_magnetic_atom": 16.1}, {"order": "spins opposed in all of the Rh–Rh pairs at 4.02 Å and half at 7.51 Å", "energy_meV_per_magnetic_atom": 19.3}]}, "ground_state": {"method": "r²SCAN", "program": "dft", "energy_above_hull_meV_per_atom": 74}, "notes_on_the_results": {"notes": ["By their coarse meshes of k-points, the list's energies can be several meV off.", "The polarisation is averaged over about 0.1 eV, and is negative since it favours the minority spin.", "This is the lowest state found from six collinear starts. The list's distances and energies, per Rh, are from rougher runs with fewer k-points, on the structure relaxed from parallel spins. With the full k-points, and relaxed only where that promised a gain, the best other state lies 18.1 meV per Rh higher. The list leaves out the state without moments, which lies at +53."]}}